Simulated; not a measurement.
{"formula": "Rb2SrUSe4", "space_group": "P2/m", "property": "band gap", "method": {"name": "HSE06, without phonons or spin–orbit coupling", "program": "dft", "known_error": "We have no test on such magnets, and in our tests on four magnetic dioxides of actinides HSE06 missed the measured gap by 0.3 eV on average."}, "notes": ["The least direct gap is taken within one spin.", "HSE06 with spin–orbit coupling isn't set up here for magnets.", "Spin–orbit coupling, which is left out, splits a partly filled f shell, and may change this gap markedly.", "Coordinates of k are in the reciprocal axes of the conventional cell.", "The remaining notes are on the crystal's structure and ground state.", "A partly filled 5f shell has several states in r²SCAN, and a calculation can end in one that is up to 0.1 eV per atom above the lowest, with another gap and another ranking of the magnetic orders.", "The ground state's moments on uranium are the spins alone, without the orbital moments that spin–orbit coupling brings. The real moments on uranium, and their order, may be quite different, or they may vanish.", "r²SCAN puts the filled 5f levels of uranium too high and the empty ones too low, so the real gap may be much wider than r²SCAN's.", "r²SCAN+rVV10 can choose the wrong magnetic order, or give one to a crystal that really has none."], "caution": "The crystal's structure or ground state is in some doubt; see the notes after the results.", "structure": {"cell": {"a": 7.584, "b": 4.382, "c": 8.243, "beta": 107.61}, "sites": [["Rb", "1a", 0, 0, 0], ["Rb", "1e", 0.5, 0.5, 0], ["Sr", "1f", 0, 0.5, 0.5], ["U", "1g", 0.5, 0, 0.5], ["Se", "2m", 0.2611, 0, 0.7023], ["Se", "2n", 0.2851, 0.5, 0.3007]], "relaxed_in": "r²SCAN+rVV10", "starting_structure": "a calculated one from the Alexandria database"}, "values": {"band_gap_eV": 2.3, "gap_type": "indirect", "valence_top_at": "Γ", "conduction_bottom_at": "zone-boundary point k = (0, 0.5, 0.5)", "least_direct_gap_eV": 2.6, "least_direct_gap_at": "zone-boundary point k = (0, 0.5, 0.5)", "band_gap_with_spin_orbit_eV": null}, "ground_state": {"method": "r²SCAN+rVV10", "program": "dft", "energy_above_hull_meV_per_atom": 0, "band_gap_eV": 0.54, "band_gap_with_spin_orbit_eV": 0.49, "magnetic_order": "ferromagnetic", "kind_of_order_is_decided_in_this_method": false}, "notes_on_the_results": {"notes": ["Both edges belong to the majority spin.", "HSE06 was started in more than one way, since it can stay in whichever state of an open shell it begins with.", "The run that is given began from a filling of the orbitals that a search in PBEsol+U had found, with a U on the d or f orbitals in its semilocal first stage alone.", "It ends 1.1 meV per atom below the state that HSE06 reaches from r²SCAN+rVV10's moments alone, on the same structure.", "Its orbitals have less symmetry than the structure, which wasn't relaxed in that state.", "A distortion would probably widen the gap, and an edge may lie at only some of the k-points that the structure makes equivalent.", "The remaining notes are on the crystal's structure and ground state.", "The magnetic order is undecided, since the lowest states are too close to rank with confidence."]}, "run_times": {"this_property": ["HSE06 single point with band energies, 2 runs (8 atoms, 45 k-points, bands at 11 k-points, spin-polarised): 9.8 to 12 min each on 16 vCPUs (Intel Xeon).", "PBEsol+U single point, 2 runs (8 atoms, 12 k-points, spin-polarised): 14 s to 1.9 min each on 4 vCPUs (Intel Xeon).", "PBEsol+U search for the lowest filling of the orbitals (8 atoms, 12 k-points, spin-polarised, light settings): 3.6 min on 4 vCPUs (Intel Xeon).", "Together these used 6.1 vCPU-hours."]}}